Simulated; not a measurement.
{"formula": "Mg2Co12As7", "space_group": "P-6", "property": "Bader charges", "method": {"name": "r²SCAN, with Bader's analysis of the density", "program": "our DFT code", "known_error": "In our tests on over 100 crystals, our DFT code's and VASP's mean charges of an element differed by 0.01 e in the median, and by about 0.3 e at most, in perchlorates, where our DFT code's match a calculation with all the electrons."}, "notes": ["Sites are numbered by element in the order of the structure's list, and are given only where an element's atoms differ by 0.05 e or more.", "A Bader charge is not an oxidation state: in a salt it's usually smaller, and in an alloy it also counts how the atoms share the space.", "Our own script averages the atoms' charges, and gives any maximum of the density on a bond between two like atoms of a non-metal or metalloid to those atoms.", "Electrons between the atoms, as in an electride, count as an atom's unless the density has a maximum there.", "The remaining notes are on the crystal's structure and ground state.", "r²SCAN puts the magnetic metals Cr, Fe and Co too low in energy beside many of their compounds, so one that has been made can seem unstable, most of all where that element is among its competing phases.", "r²SCAN can give a metal moments that are too large, or that the real one lacks, and can choose the wrong order."], "caution": "The crystal's structure or ground state is in some doubt; see the notes after the results.", "structure": {"cell": {"a": 9.206, "c": 3.664}, "sites": [["Mg", "1a", 0, 0, 0], ["Mg", "1d", "1/3", "2/3", 0.5], ["Co", "3j", 0.0963, 0.3905, 0], ["Co", "3j", 0.3873, 0.2138, 0], ["Co", "3k", 0.0503, 0.7663, 0.5], ["Co", "3k", 0.5491, 0.1259, 0.5], ["As", "1e", "2/3", "1/3", 0], ["As", "3j", 0.0841, 0.6291, 0], ["As", "3k", 0.2545, 0.0421, 0.5]], "relaxed_in": "r²SCAN", "starting_structure": "a calculated one from the Alexandria database"}, "values": {"mean_charges_e": {"Mg": 1.68, "Co": 0.08, "As": -0.62}, "charges_of_unlike_sites_e": {"Co1": 0.02, "Co2": 0.0, "Co3": -0.06, "Co4": 0.35, "As1": -0.37, "As2": -0.65, "As3": -0.66}, "mean_basin_volumes_Å3": {"Mg": 5.8, "Co": 11.5, "As": 17.0}}, "ground_state": {"method": "r²SCAN", "program": "our DFT code", "energy_above_hull_meV_per_atom": 82, "magnetic_order": "ferromagnetic"}, "notes_on_the_results": {"notes": ["The remaining notes are on the crystal's structure and ground state.", "Another structure of this formula, one from the Materials Project in space group Pnma, lies 7 meV per atom below the crystal."]}, "run_times": {"this_property": ["Our DFT code, r²SCAN single point with Bader charges (21 atoms, 504 k-points, spin-polarised): 5.0 min on 16 vCPUs (Intel Xeon)."]}}